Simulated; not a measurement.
{"formula": "SrRh2SnSb", "space_group": "P4/nmm", "property": "a calculation that gave no result", "of": {"calculation": "magnetocrystalline anisotropy", "settings": {"functional": "r2SCAN", "self-consistent": false}}, "method": {"name": "magnetocrystalline anisotropy, for the crystal as relaxed in r²SCAN", "program": "dft"}, "caution": "The crystal's structure or ground state is in some doubt; see the notes after the results.", "structure": {"origin_choice": 2, "cell": {"a": 4.489, "c": 10.916}, "sites": [["Sr", "2c", 0.25, 0.25, 0.2479], ["Rh", "2a", 0.75, 0.25, 0], ["Rh", "2c", 0.25, 0.25, 0.6326], ["Sn", "2b", 0.75, 0.25, 0.5], ["Sb", "2c", 0.25, 0.25, 0.8723]], "relaxed_in": "r²SCAN", "starting_structure": "a calculated one from the Open Quantum Materials Database"}, "ground_state": {"method": "r²SCAN", "program": "dft", "energy_above_hull_meV_per_atom": 0, "magnetic_order": "antiferromagnetic", "kind_of_order_is_decided_in_this_method": false}, "notes_on_the_results": {"notes": ["The anisotropy is not settled, since the spins' response to spin–orbit coupling could not be solved.", "The remaining notes are on the crystal's structure and ground state.", "The magnetic order is undecided, since the lowest states are too close to rank with confidence. DFT often gives a metal weak moments that the real one lacks, so this one's may not be real."]}, "run_times": {"this_calculation": ["r²SCAN single point with force-theorem magnetic anisotropy, stopped by an error (20 atoms, 98 k-points, spin-polarised): 90 s on 16 vCPUs (AMD EPYC)."]}}